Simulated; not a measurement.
{"formula": "Li4CrPaO6", "space_group": "C2", "property": "orbital make-up of the electronic states", "method": {"name": "r²SCAN+U (U = 1 eV on Cr), with Löwdin's projections of the states", "program": "our DFT code", "known_error": "In our tests on eleven compounds of Cr to Ni, VASP's U, which acts on other orbitals than our DFT code's, gave the d states 1 to 9 points more of the valence edge, in one made the lowest empty state another band's, and moved the d states' centre up by up to 0.4 eV and the anion's p down by up to 0.6 in the five where those were compared, while another choice of orbitals often changes a share by 10 to 60% of itself."}, "notes": ["Our DFT code projects the states on free atoms' orbitals, made orthogonal by Löwdin's method, and our own script averages over energy, so counts and shares are approximate.", "A shell's centre is the mean energy of the middle 80% of its filled states, over all its element's atoms, and its marks are the means around their 10% and 90% points. Its count includes its share of the bonds, so a formally empty shell has one too.", "What a shell has below the lowest energy that is counted, as in the 2s bands of N, O and F, is left out, so its count can be short.", "Energies are from the valence-band top, and states are counted down to −12 eV. A shell may have gaps between its marks, so its centre is a mean and needn't be a level. Weight in a distant band can pull a mark far out, and the centre too.", "The U lowers the filled states of the shell that it acts on and raises the empty ones, so these figures depend on its size.", "In reality the 5f states of Pa are much changed by spin–orbit coupling and by correlation, which are left out, so their figures are only a rough guide.", "The shares of the highest filled and the lowest empty state are means over any states that are degenerate with them. Those within 0.3 eV can differ, since a flatter band nearby can outweigh that state.", "The rest of the states lies in shells that aren't named, such as most elements' outer s, or in no orbital, as between the atoms. Most metals' empty p shells aren't projected on, so their neighbours' counts and shares take in part of that weight.", "The d shell of Pa is wide enough to take in part of the neighbours' states, so its weight in the filled states can be too high.", "The remaining notes are on the crystal's structure and ground state.", "Few compounds of Pa have been made, so a missing competing phase is likelier than usual.", "In our tests on oxides, the gap in r²SCAN with a U missed measured ones by 0.5 eV on average, and was about as often too wide as too narrow.", "r²SCAN+U can choose the wrong magnetic order, or give one to a crystal that really has none."], "caution": "The crystal's structure or ground state is in some doubt; see the notes after the results.", "structure": {"cell": {"a": 5.272, "b": 9.497, "c": 5.114, "beta": 106.07}, "sites": [["Li", "2a", 0, 0, 0], ["Li", "2a", 0, 0.2733, 0], ["Li", "2a", 0, 0.5843, 0], ["Li", "2b", 0, 0.4585, 0.5], ["Cr", "2b", 0, 0.1219, 0.5], ["Pa", "2b", 0, 0.7915, 0.5], ["O", "4c", 0.2179, 0.2748, 0.7284], ["O", "4c", 0.2194, 0.9688, 0.7324], ["O", "4c", 0.246, 0.1257, 0.2634]], "relaxed_in": "r²SCAN+U (U = 1 eV on Cr)", "starting_structure": "a calculated one from the Open Quantum Materials Database"}, "values": {"filled_shells": {"Cr 3d": {"electrons_per_atom": 4.1, "centre_eV": -2.03, "lower_mark_eV": -4.5, "upper_mark_eV": -0.1}, "Pa 6d": {"electrons_per_atom": 1.7, "centre_eV": -3.98, "lower_mark_eV": -4.9, "upper_mark_eV": -2.3}, "Pa 5f": {"electrons_per_atom": 1.6, "centre_eV": -2.34, "lower_mark_eV": -3.9, "upper_mark_eV": -0.9}, "O 2p": {"electrons_per_atom": 4.9, "centre_eV": -2.8, "lower_mark_eV": -4.4, "upper_mark_eV": -1.2}}, "shares_within_0.3_eV_of_the_valence_band_top_percent": {"Cr 3d": 55, "O 2p": 37, "Pa 5f": 3, "Pa 6d": 1, "the rest": 4}, "shares_within_0.3_eV_of_the_conduction_band_bottom_percent": {"Pa 5f": 94, "Cr 3d": 3, "O 2p": 1, "the rest": 1}, "shares_of_the_highest_filled_state_percent": {"Cr 3d": 49, "O 2p": 43, "Pa 5f": 3, "the rest": 4}, "shares_of_the_lowest_empty_state_percent": {"Pa 5f": 90, "Cr 3d": 7, "O 2p": 2, "the rest": 1}}, "ground_state": {"method": "r²SCAN+U", "program": "our DFT code", "energy_above_hull_meV_per_atom": 36, "magnetic_order": "antiferromagnetic", "kind_of_order_is_decided_in_this_method": false}, "notes_on_the_results": {"notes": ["The remaining notes are on the crystal's structure and ground state.", "The magnetic order is undecided, since the lowest states are too close to rank with confidence.", "The gap depends on the order: in r²SCAN+U and on the same k-points, another state, with a net moment of 3.0 μB per formula unit, has a gap that is 0.10 eV narrower."]}, "run_times": {"this_property": ["Our DFT code, r²SCAN+U single point with density of states (24 atoms, 75 k-points, 847-point k-mesh for the density of states, spin-polarised): 8.1 min on 16 vCPUs (Intel Xeon)."]}}